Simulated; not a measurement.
{"formula": "NdCuGa3", "space_group": "I4mm", "property": "orbital make-up of the electronic states", "method": {"name": "r²SCAN, with Löwdin's projections of the states", "program": "our DFT code", "known_error": "In our tests on 61 crystals, our DFT code and VASP agreed within 0.05 eV on a centre and 1 point on a share nine times in ten, but another choice of orbitals often changes a share by 10 to 60% of itself, and typically moves a centre by 0.1 eV, or by 0.3 for an early metal's d and 0.7 for a metal's p."}, "notes": ["Our DFT code projects the states on free atoms' orbitals, made orthogonal by Löwdin's method, and our own script averages over energy, so counts and shares are approximate.", "A shell's centre is the mean energy of the middle 80% of its filled states, over all its element's atoms, and its marks are the means around their 10% and 90% points. Its count includes its share of the bonds, so a formally empty shell has one too.", "Energies are from the Fermi level, and states are counted down to −12 eV, or −17 for Nd 5d, Ga 4s and Ga 4p. A shell may have gaps between its marks, so its centre is a mean and needn't be a level. Weight in a distant band can pull a mark far out, and the centre too.", "Densities of states are of both spins, and are converged to about 5%, except beside narrow peaks and in dips. Those at the Fermi level are averaged over about 0.1 eV, so beside a steep edge they take in its tail.", "The rest of the states lies in shells that aren't named, such as most elements' outer s, or in no orbital, as between the atoms. Most metals' empty p shells aren't projected on, so their neighbours' counts and shares take in part of that weight.", "The d shell of Nd is wide enough to take in part of the neighbours' states, so its weight in the filled states and at the Fermi level can be too high.", "The remaining notes are on the crystal's structure and ground state.", "Nd is calculated as trivalent, with its 4f electrons held in the core, so their moment and levels are left out. Its PAW file is pslibrary's, regenerated with an added f projector that was set by agreement with VASP."], "caution": "The crystal's structure or ground state is in some doubt; see the notes after the results.", "structure": {"cell": {"a": 4.204, "c": 10.386}, "sites": [["Nd", "2a", 0, 0, 0], ["Cu", "2a", 0, 0, 0.3644], ["Ga", "2a", 0, 0, 0.5927], ["Ga", "4b", 0, 0.5, 0.2482]], "relaxed_in": "r²SCAN", "starting_structure": "a measured one from the Crystallography Open Database"}, "values": {"filled_shells": {"Nd 5d": {"electrons_per_atom": 2.3, "centre_eV": -2.39, "lower_mark_eV": -6.9, "upper_mark_eV": -0.4}, "Cu 3d": {"electrons_per_atom": 9.7, "centre_eV": -3.66, "lower_mark_eV": -4.4, "upper_mark_eV": -2.7}, "Ga 4s": {"electrons_per_atom": 1.1, "centre_eV": -6.61, "lower_mark_eV": -9.8, "upper_mark_eV": -2.3}, "Ga 4p": {"electrons_per_atom": 2.2, "centre_eV": -3.31, "lower_mark_eV": -8.0, "upper_mark_eV": -0.8}}, "states_at_the_fermi_level_per_eV_per_atom": 0.26, "mean_states_per_eV_per_atom_in_ranges_from_the_fermi_level": {"−1.5 to 0 eV": 0.4, "−0.3 to 0 eV": 0.3, "0 to 0.3 eV": 0.21, "0 to 1.5 eV": 0.27}, "shares_at_the_fermi_level_percent": {"Ga 4p": 43, "Nd 5d": 39, "Ga 4s": 7, "Cu 3d": 5, "the rest": 5}, "states_at_the_fermi_level_per_eV_per_atom_of_its_element": {"Nd 5d": 0.51, "Cu 3d": 0.071, "Ga 4s": 0.03, "Ga 4p": 0.19}}, "ground_state": {"method": "r²SCAN", "program": "our DFT code", "energy_above_hull_meV_per_atom": 0, "magnetic_order_without_4f_moments": "none"}, "notes_on_the_results": {"notes": ["Within 1.5 eV of the Fermi level the density of states, per eV and atom and averaged over about 0.1 eV, is highest (0.63) at the lower end of that range. Within 1.5 eV of the Fermi level it is lowest (0.17) at +0.95 eV.", "The remaining notes are on the crystal's structure and ground state.", "Learned potentials relaxed some other structures of this formula and put them higher, and DFT didn't calculate them, so one may still be lower."]}, "run_times": {"this_property": ["Our DFT code, r²SCAN single point with density of states (5 atoms, 9×9×9 k-mesh, 17×17×17 k-mesh for the density of states): 69 s on 4 vCPUs (AMD EPYC)."]}}